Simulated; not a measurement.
{"formula": "Ta2NbAu2", "space_group": "I4/mmm", "property": "relaxed structure and formation energy", "method": {"name": "r²SCAN", "program": "our DFT code", "known_error": "On alloys and other crystals with few anions or none in our tests, it missed measured formation enthalpies by 0.05 eV per atom and volumes by 1.5% on average. Its competing phases and elements may have used one too. Put on one zero, their energies agreed within 0.13 meV per atom in nine of ten, but about one magnetic run in fifty ended in another state."}, "notes": ["A learned potential took the relaxation's first steps, and DFT finished it. No distortion of lower symmetry was looked for, except any that an order of spins or orbitals brings, so the crystal may be unstable against one.", "The values with spin–orbit coupling rest on a further run, with no atom moved. All the others leave it out. In our tests on six compounds, our DFT code and VASP differed by 0.01 eV per atom on average in the coupling's effect on the formation energy.", "The hull is built from a list of measured and predicted phases of these elements, in the same method. Most of those were relaxed by a learned potential and then loosely by DFT, which in a few left the potential's cell as it was.", "In our tests the cohesive energies of 22 transition metals missed by 0.4 eV per atom on average, and a compound carries its elements' errors in proportion.", "The states at the Fermi level are averaged over about 0.1 eV.", "The formation energy is relative to bcc Ta, bcc Nb and fcc Au.", "Our list of phases has no other structure of this formula, so none was compared."], "values": {"formation_energy_eV_per_atom": -0.18, "energy_above_hull_meV_per_atom": 0, "cohesive_energy_eV_per_atom": 6.02, "band_gap_eV": 0.0, "states_at_fermi_level_per_eV_per_atom": 0.63, "unenhanced_sommerfeld_coefficient_mJ_per_K2_per_mol_of_atoms": 1.48, "density_g_per_cm3": 16.03, "volume_Å3_per_atom": 17.59, "magnetic_order": "none", "formation_energy_with_spin_orbit_eV_per_atom": -0.202, "band_gap_with_spin_orbit_eV": 0.0, "states_at_fermi_level_with_spin_orbit_per_eV_per_atom": 0.66, "dimensions_of_bonding": 3, "is_polar": false, "nearest_neighbours_Å": {"Ta–Au": 2.83, "Ta–Nb": 2.85}, "neighbours": {"Ta": "5 Au (4 at 2.83 and 1 at 3.06 Å), 4 Nb at 2.85 Å and 5 Ta (1 at 3.09 and 4 at 3.39 Å)", "Nb": "8 Ta at 2.85 Å, 2 Au at 3.05 Å and 4 Nb at 3.39 Å", "Au": "5 Ta (4 at 2.83 and 1 at 3.06 Å), 4 Au at 2.86 Å and 1 Nb at 3.05 Å"}, "lowest_mixture_of_other_formulas": [{"formula": "Ta3Au2", "space_group": "I4/mmm", "share_of_atoms": 0.667, "formation_energy_eV_per_atom": -0.172, "structure_is_by_analogy": true}, {"formula": "Nb3Au2", "space_group": "I4/mmm", "share_of_atoms": 0.333, "formation_energy_eV_per_atom": -0.193, "structure_is_from": "the Materials Project"}], "energy_above_that_mixture_meV_per_atom": -1}, "structure": {"cell": {"a": 3.39, "c": 15.3}, "sites": [["Ta", "4e", 0, 0, 0.3991], ["Nb", "2a", 0, 0, 0], ["Au", "4e", 0, 0, 0.1991]], "relaxed_in": "r²SCAN", "before_relaxation": {"source": "a calculated one from the Open Quantum Materials Database", "space_group": "I4/mmm", "cell": {"a": 3.401, "c": 15.393}, "sites": [["Ta", "4e", 0, 0, 0.4001], ["Nb", "2a", 0, 0, 0], ["Au", "4e", 0, 0, 0.1987]]}}, "notes_on_the_results": {"notes": ["The relaxed crystal is itself among the listed phases, one from OQMD.", "No lower state came from starting with parallel or opposed spins."]}, "run_times": {"relaxation_and_ground_state": ["The learned potential PET-MAD, first guess at the structure, which DFT may not use (5 atoms): 9 s on 4 vCPUs (AMD EPYC).", "Our DFT code, r²SCAN single point, 11 runs: from 3 s (5 atoms, 512 k-points, light settings) to 23 s (5 atoms, 512 k-points, spin-polarised, light settings) on 4 vCPUs, summing to 2.6 min.", "Our DFT code, r²SCAN relaxation, 2 runs (5 atoms): 10 s (512 k-points, 5 steps) and 12 s (1,125 k-points, 4 steps) on 4 vCPUs (Intel Xeon 6975P-C).", "Our DFT code, r²SCAN single point with band energies (5 atoms, 512 k-points, bands at 223 k-points): 9 s on 4 vCPUs (AMD EPYC 9R45).", "Our DFT code, r²SCAN single point with density of states (5 atoms, 243 k-points, 1,944-point k-mesh for the density of states): 11 s on 4 vCPUs (AMD EPYC).", "Our DFT code, r²SCAN+SOC single point with density of states (5 atoms, 243 k-points, 1,944-point k-mesh for the density of states): 12 s on 16 vCPUs (AMD EPYC).", "Together these used 17 vCPU-minutes."]}}